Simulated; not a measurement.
{"formula": "CHKN4O", "space_group": "P2_1/c", "property": "Bader charges", "method": {"name": "r²SCAN+rVV10, with Bader's analysis of the density", "program": "our DFT code", "known_error": "In our tests on over 100 crystals, our DFT code's and VASP's mean charges of an element differed by 0.01 e in the median, and by about 0.3 e at most, in perchlorates, where our DFT code's match a calculation with all the electrons."}, "notes": ["Sites are numbered by element in the order of the structure's list, and are given only where an element's atoms differ by 0.05 e or more.", "A Bader charge is not an oxidation state: in a salt it's usually smaller, and in an alloy it also counts how the atoms share the space.", "Our own script averages the atoms' charges, and gives any maximum of the density on a bond between two like atoms of a non-metal or metalloid to those atoms.", "The remaining notes are on the crystal's structure and ground state.", "The gap in r²SCAN+rVV10 is typically 20 to 30% too narrow, by our tests."], "caution": "The crystal's structure or ground state is in some doubt; see the notes after the results.", "structure": {"cell": {"a": 3.966, "b": 12.834, "c": 7.928, "beta": 103.53}, "sites": [["K", "4e", 0.1295, 0.0074, 0.2686], ["C", "4e", 0.357, 0.7024, 0.0649], ["O", "4e", 0.2885, 0.6067, 0.0612], ["N", "4e", 0.1822, 0.7234, 0.4557], ["N", "4e", 0.327, 0.6297, 0.4988], ["N", "4e", 0.3855, 0.2455, 0.8237], ["N", "4e", 0.4151, 0.1444, 0.8687], ["H", "4e", 0.0358, 0.2323, 0.1475]], "relaxed_in": "r²SCAN+rVV10", "starting_structure": "a measured one from the Crystallography Open Database"}, "values": {"mean_charges_e": {"K": 0.88, "C": 1.87, "O": -1.32, "N": -0.49, "H": 0.55}, "charges_of_unlike_sites_e": {"N1": -0.88, "N2": -0.17, "N3": -0.76, "N4": -0.17}, "mean_basin_volumes_Å3": {"K": 20.1, "C": 4.6, "O": 18.3, "N": 13.2, "H": 2.1}}, "ground_state": {"method": "r²SCAN+rVV10", "program": "our DFT code", "energy_above_hull_meV_per_atom": 212, "magnetic_order": "none"}, "notes_on_the_results": {"notes": ["The remaining notes are on the crystal's structure and ground state.", "Its volume ends 7% smaller than in the measured structure from which it began."]}, "run_times": {"this_property": ["Our DFT code, r²SCAN+rVV10 single point with Bader charges (32 atoms, 112 k-points): 20 s on 16 vCPUs (AMD EPYC)."]}}